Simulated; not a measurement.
{"material": "amorphous SiO₂/largely crystalline HfO₂ with an oxide layer of 50% B and 50% Ce", "family": "dipole layers between amorphous silica and largely crystalline hafnia", "design": {"dopant": "B", "codopant": "Ce", "share": 50}, "added_cations_1e14_per_cm2": {"B": 3.63, "Ce": 3.63}, "method": "Learned potentials made this structure. NEP89 quenched the two films, and PET-MAD relaxed them, and then, with every mass set to 25 u, melted the middle of the stack at 5000 K, held it at 3200 K for 4.5 ps, cooled it to 1400 K in 9 ps and then to 100 K, and relaxed it. r²SCAN at 500 eV (PAW, Γ point, dipole correction) then relaxed it for up to 12 steps, towards 0.12 eV/Å. Atoms tagged 0 stayed where the potentials put them, and those tagged 2 moved as one body. The undoped stacks' and crystalline oxides' values were calculated beforehand in the DFT code, with the same PAW files. A threshold shift is the vacuum step of a blank, which is the same stack with a layer of HfO₂, less this stack's.", "check_against_measurements": "This method missed its check: for six elements, differences between mean shifts were 0.32 V off, where 0.25 was allowed and predicting no change gives 0.44. That supports a large change's direction, and not its size. The other quantities are unchecked. No measured shift was compared for B. No measured shift was compared for Ce.", "limits": "There is no silicon channel, gate metal or fixed charge, and the layer was put at the interface by hand. The potentials have no explicit long-range electrostatics. PET-MAD's energies favour large dipoles more than r²SCAN's do, so it probably exaggerates differences between layers. The slab's free faces can set its gap. The melt's height is fixed by an assumed volume for each oxide, which the added thickness mostly repeats.", "note": "This is one small glass. Its step scatters from glass to glass by 0.6 to 1.2 V, depending on the layer, so only the mean of many is a prediction. A state's shares are as the DFT code divides it among the atoms, and another division would give other shares.", "zero_of_the_shifts": "The blank only adds HfO₂ to HfO₂, which should shift nothing, yet its vacuum step lies 0.26 ± 0.05 V from that of the stack with no layer, for an unknown cause. So the zero of these shifts is unsure by about that much, and those from the blank were mostly more negative than the measured ones.", "threshold_shift_of_all_cells_V": {"mean": -0.518, "standard_error": 0.064, "cells": 124, "mean_from_the_stack_with_no_layer": -0.257}, "r2SCAN": {"vacuum_step_hafnia_less_silica_eV": -0.162, "slab_gap_eV": 0.956, "highest_filled_state_shares": {"O": 0.95, "Si": 0.0, "Hf": 0.04, "Ce": 0.01, "B": 0.0}, "lowest_empty_state_shares": {"O": 0.04, "Si": 0.0, "Hf": 0.0, "Ce": 0.96, "B": 0.0}, "threshold_shift_V": -1.837, "largest_force_left_eV_per_angstrom": 0.379, "dopants": {"B": {"effective_coordination_number": 2.95, "oxygen_bond_angstrom": 1.374, "share_of_its_oxygens_on_Si": 0.25, "share_of_its_oxygens_on_Hf": 0.42}, "Ce": {"effective_coordination_number": 4.36, "oxygen_bond_angstrom": 2.198, "share_of_its_oxygens_on_Si": 0.16, "share_of_its_oxygens_on_Hf": 0.68}}, "Si_O_Si_bridges": 45, "oxygens_on_one_Si": 6, "O_O_bonds": 0}, "HSE06_on_that_structure": {"vacuum_step_hafnia_less_silica_eV": -0.09, "slab_gap_eV": 2.328}, "structure_from_the_learned_potentials": {"cell_angstrom": [10.5, 10.5, 29.0], "elements": "O O O O Si O O Si O O O Si O O Si O O Si O O O O O O O O O O Si O Si O Si O O Si O Si O O O O Si O Si O O Si O O Si Si Si O O Si O O O O O Si Si O Si Si O Si Si Si O O O O O O O O O O O Hf Hf O Hf Hf O O O O O O O O O O O O O Hf O Hf O Hf O O O Hf O O O O Hf O O O O O Hf O Hf O Hf Hf Hf Hf Hf Hf Hf Hf O O O Hf Hf O O Hf O O O Hf O Hf O Ce O O Ce O O Ce O O O Ce O O O B O O B B O B", "tags": "1011110101001111001100110100100110001000100101010101011100000001010010011121111122212121112221212222221212111222111122121121111121221222222211121111111111111111111111", "positions_angstrom": [[1.395, 1.707, 10.086], [8.316, 8.392, 5.466], [5.418, 3.69, 11.327], [1.879, 0.199, 12.324], [1.68, 1.681, 11.693], [8.08, 5.593, 12.825], [6.318, 6.711, 5.287], [4.605, 2.312, 11.444], [1.421, 1.264, 5.541], [5.957, 10.075, 10.636], [6.534, 1.057, 5.966], [5.37, 5.598, 5.979], [3.609, 9.706, 10.058], [4.199, 5.304, 9.753], [8.623, 9.303, 11.506], [0.333, 2.384, 12.205], [9.181, 1.003, 5.607], [1.27, 0.757, 8.838], [5.584, 9.418, 13.309], [8.483, 3.339, 12.439], [0.269, 9.429, 5.742], [5.67, 9.144, 5.774], [8.14, 7.875, 12.073], [3.019, 7.462, 8.94], [2.613, 5.385, 7.582], [6.326, 6.164, 10.999], [7.86, 4.992, 8.143], [8.038, 2.604, 7.324], [4.996, 5.245, 11.161], [3.978, 0.631, 5.742], [2.709, 4.539, 6.198], [8.863, 6.132, 10.158], [2.419, 8.677, 9.823], [3.137, 3.019, 6.495], [5.168, 0.045, 8.039], [8.206, 8.943, 8.366], [1.23, 9.653, 9.286], [0.126, 0.5, 6.125], [1.202, 4.577, 5.606], [2.591, 0.856, 7.911], [3.06, 2.516, 11.974], [9.595, 8.329, 7.788], [6.825, 8.054, 6.049], [4.089, 5.55, 12.463], [2.78, 1.459, 6.41], [4.537, 1.661, 9.965], [8.992, 4.563, 5.804], [7.873, 6.431, 11.426], [10.44, 6.802, 5.813], [5.446, 1.379, 12.454], [10.389, 5.257, 6.286], [1.144, 9.25, 12.366], [3.793, 6.082, 8.423], [10.166, 9.552, 11.821], [9.611, 3.719, 10.03], [6.164, 10.438, 12.227], [3.939, 5.173, 5.31], [8.042, 10.459, 7.801], [7.034, 8.044, 7.678], [0.086, 0.824, 7.737], [4.993, 6.322, 7.38], [9.786, 8.22, 6.172], [7.77, 4.099, 6.794], [8.368, 9.117, 9.927], [9.235, 4.966, 9.013], [4.836, 0.111, 9.603], [6.305, 4.276, 6.135], [5.329, 0.082, 6.416], [9.916, 3.628, 11.666], [7.97, 1.132, 6.689], [10.423, 5.112, 7.921], [1.9, 8.178, 11.32], [1.978, 5.756, 17.748], [2.015, 3.584, 19.2], [5.873, 7.094, 23.658], [2.062, 7.14, 19.858], [4.848, 3.531, 20.123], [10.023, 3.456, 19.897], [4.83, 0.071, 20.016], [4.926, 9.806, 15.575], [8.636, 1.842, 21.896], [1.916, 8.839, 23.285], [4.502, 0.091, 22.186], [4.454, 5.264, 18.092], [9.75, 3.593, 22.185], [5.935, 5.278, 19.51], [5.914, 5.337, 21.702], [10.018, 7.199, 20.084], [2.234, 8.534, 17.573], [5.586, 6.022, 15.581], [8.315, 7.089, 23.711], [3.063, 0.09, 23.709], [3.387, 5.341, 21.897], [9.117, 7.439, 16.412], [0.622, 7.092, 23.657], [5.047, 1.622, 17.856], [5.873, 3.59, 23.66], [0.666, 8.839, 21.7], [3.064, 3.59, 23.713], [1.915, 5.34, 23.285], [8.315, 0.09, 23.709], [7.168, 8.839, 23.286], [0.854, 0.033, 16.093], [1.916, 1.838, 23.285], [4.843, 8.598, 18.08], [0.664, 5.341, 21.699], [10.058, 0.144, 20.09], [1.032, 8.911, 19.618], [4.702, 7.045, 20.085], [3.386, 1.842, 21.896], [8.638, 8.84, 21.896], [8.635, 5.341, 21.895], [8.679, 7.184, 18.502], [3.946, 3.511, 15.675], [0.286, 4.933, 12.08], [10.163, 8.935, 18.136], [8.314, 3.592, 23.712], [5.914, 1.832, 21.703], [3.506, 7.027, 18.408], [0.663, 1.831, 21.701], [2.7, 3.902, 17.17], [7.177, 7.06, 19.83], [7.166, 1.838, 23.287], [6.132, 8.91, 19.63], [4.682, 4.79, 14.443], [0.91, 5.368, 19.543], [1.034, 1.848, 19.604], [8.663, 3.817, 18.146], [4.501, 3.592, 22.189], [6.091, 1.901, 19.553], [3.064, 7.09, 23.71], [5.914, 8.838, 21.702], [2.079, 0.117, 19.457], [9.752, 0.091, 22.184], [7.167, 5.34, 23.287], [3.386, 8.84, 21.896], [0.623, 3.592, 23.655], [4.502, 7.092, 22.186], [5.874, 0.091, 23.658], [0.623, 0.091, 23.657], [7.869, 1.879, 18.01], [8.732, 0.138, 18.538], [7.263, 3.714, 19.595], [9.752, 7.091, 22.184], [6.615, 4.128, 13.869], [0.61, 8.306, 16.112], [1.145, 8.415, 13.752], [7.798, 10.469, 12.255], [3.934, 10.492, 17.413], [7.318, 0.203, 19.938], [7.414, 5.529, 17.798], [1.655, 6.096, 13.241], [9.099, 4.352, 16.049], [0.954, 3.907, 16.177], [10.462, 1.43, 17.839], [7.6, 6.341, 15.353], [2.192, 1.723, 17.207], [2.912, 5.872, 14.741], [6.78, 8.306, 15.016], [0.989, 1.077, 16.941], [9.905, 5.467, 18.303], [0.156, 5.821, 14.937], [7.676, 4.256, 13.05], [5.762, 9.17, 14.698], [7.619, 8.978, 18.162], [10.416, 4.687, 15.736]]}, "structure_after_r2SCAN": {"cell_angstrom": [10.5, 10.5, 29.0], "elements": "O O O O Si O O Si O O O Si O O Si O O Si O O O O O O O O O O Si O Si O Si O O Si O Si O O O O Si O Si O O Si O O Si Si Si O O Si O O O O O Si Si O Si Si O Si Si Si O O O O O O O O O O O Hf Hf O Hf Hf O O O O O O O O O O O O O Hf O Hf O Hf O O O Hf O O O O Hf O O O O O Hf O Hf O Hf Hf Hf Hf Hf Hf Hf Hf O O O Hf Hf O O Hf O O O Hf O Hf O Ce O O Ce O O Ce O O O Ce O O O B O O B B O B", "tags": "1011110101001111001100110100100110001000100101010101011100000001010010011121111122212121112221212222221212111222111122121121111121221222222211121111111111111111111111", "positions_angstrom": [[1.423, 1.757, 10.044], [8.316, 8.392, 5.466], [5.568, 3.768, 11.171], [2.004, 0.298, 12.211], [1.816, 1.797, 11.628], [8.023, 5.588, 12.769], [6.318, 6.711, 5.287], [4.744, 2.402, 11.352], [1.421, 1.264, 5.541], [6.008, 10.099, 10.596], [6.534, 1.057, 5.966], [5.37, 5.598, 5.979], [3.636, 9.744, 10.04], [4.195, 5.316, 9.743], [8.711, 9.308, 11.497], [0.525, 2.528, 12.211], [9.181, 1.003, 5.607], [1.27, 0.757, 8.838], [5.634, 9.534, 13.256], [8.699, 3.392, 12.48], [0.269, 9.429, 5.742], [5.67, 9.144, 5.774], [8.254, 7.88, 12.114], [3.048, 7.486, 8.904], [2.613, 5.385, 7.582], [6.363, 6.299, 10.904], [7.86, 4.992, 8.143], [8.038, 2.604, 7.324], [5.092, 5.306, 11.078], [3.978, 0.631, 5.742], [2.709, 4.539, 6.198], [8.889, 6.158, 10.134], [2.463, 8.702, 9.782], [3.137, 3.019, 6.495], [5.168, 0.045, 8.039], [8.206, 8.943, 8.366], [1.247, 9.659, 9.278], [0.126, 0.5, 6.125], [1.202, 4.577, 5.606], [2.591, 0.856, 7.911], [3.203, 2.622, 11.879], [9.595, 8.329, 7.788], [6.825, 8.054, 6.049], [4.199, 5.602, 12.386], [2.78, 1.459, 6.41], [4.61, 1.704, 9.904], [8.992, 4.563, 5.804], [7.909, 6.462, 11.403], [10.44, 6.802, 5.813], [5.598, 1.48, 12.349], [10.389, 5.257, 6.286], [1.272, 9.358, 12.287], [3.793, 6.082, 8.423], [10.254, 9.581, 11.804], [9.662, 3.752, 10.04], [6.252, 10.512, 12.162], [3.939, 5.173, 5.31], [8.042, 10.459, 7.801], [7.034, 8.044, 7.678], [0.086, 0.824, 7.737], [4.993, 6.322, 7.38], [9.786, 8.22, 6.172], [7.77, 4.099, 6.794], [8.399, 9.089, 9.933], [9.235, 4.966, 9.013], [4.868, 0.141, 9.594], [6.305, 4.276, 6.135], [5.329, 0.082, 6.416], [10.079, 3.745, 11.66], [7.97, 1.132, 6.689], [10.423, 5.112, 7.921], [1.971, 8.217, 11.285], [2.236, 6.694, 17.434], [2.344, 4.493, 18.907], [6.261, 7.906, 23.392], [2.437, 7.964, 19.637], [5.215, 4.348, 19.83], [10.38, 4.214, 19.634], [5.196, 0.885, 19.731], [5.032, 10.426, 15.396], [9.024, 2.654, 21.629], [2.304, 9.651, 23.018], [4.89, 0.903, 21.919], [4.74, 6.097, 17.778], [10.138, 4.405, 21.918], [6.258, 6.083, 19.229], [6.302, 6.149, 21.436], [10.394, 8.022, 19.793], [2.571, 9.413, 17.42], [6.009, 6.341, 15.066], [8.703, 7.901, 23.444], [3.452, 0.902, 23.442], [3.775, 6.153, 21.63], [9.581, 8.182, 16.118], [1.011, 7.904, 23.39], [5.428, 2.419, 17.628], [6.261, 4.402, 23.393], [1.054, 9.651, 21.433], [3.452, 4.402, 23.446], [2.303, 6.152, 23.018], [8.703, 0.902, 23.442], [7.556, 9.651, 23.019], [1.245, 0.89, 15.864], [2.304, 2.65, 23.018], [5.174, 9.407, 17.858], [1.052, 6.153, 21.432], [10.441, 0.944, 19.821], [1.397, 9.752, 19.387], [5.074, 7.824, 19.809], [3.775, 2.654, 21.629], [9.026, 9.652, 21.629], [9.023, 6.153, 21.628], [9.019, 7.974, 18.246], [4.25, 3.873, 15.667], [0.457, 5.069, 11.977], [10.513, 9.757, 17.879], [8.702, 4.404, 23.446], [6.302, 2.644, 21.436], [3.852, 7.862, 18.167], [1.051, 2.643, 21.434], [2.938, 4.792, 16.889], [7.551, 7.85, 19.576], [7.554, 2.65, 23.02], [6.495, 9.701, 19.371], [4.992, 4.949, 14.288], [1.245, 6.256, 19.282], [1.399, 2.693, 19.318], [9.032, 4.54, 17.985], [4.889, 4.404, 21.922], [6.47, 2.699, 19.315], [3.452, 7.902, 23.443], [6.303, 9.65, 21.436], [2.45, 0.947, 19.247], [10.14, 0.903, 21.917], [7.555, 6.152, 23.02], [3.775, 9.652, 21.629], [1.012, 4.404, 23.388], [4.89, 7.904, 21.919], [6.262, 0.903, 23.392], [1.011, 0.903, 23.39], [8.156, 2.656, 17.855], [9.062, 0.926, 18.32], [7.628, 4.572, 19.368], [10.14, 7.903, 21.917], [6.653, 3.921, 13.694], [0.979, 9.17, 15.978], [1.392, 8.642, 13.717], [7.885, 10.493, 12.206], [4.219, 11.352, 17.299], [7.686, 0.959, 19.73], [7.732, 6.388, 17.487], [1.842, 6.244, 13.213], [9.238, 4.869, 15.881], [1.109, 4.55, 16.05], [10.715, 2.236, 17.584], [7.949, 6.97, 15.203], [2.445, 2.563, 17.142], [3.101, 5.978, 14.758], [6.921, 8.879, 15.129], [1.287, 1.914, 16.744], [10.208, 6.243, 18.058], [0.178, 6.167, 14.565], [7.754, 4.217, 13.01], [5.857, 9.624, 14.682], [7.976, 9.767, 17.895], [10.532, 5.174, 15.52]]}, "run_times": ["melt and quench of 2 cells with the learned potential PET-MAD, 64 runs (166 atoms): 3,548 to 6,232 s each on 4 vCPUs (AMD EPYC, Intel Xeon).", "r²SCAN relaxation, 127 runs (166 atoms): 503 to 9,206 s each on 16 vCPUs (AMD EPYC, Intel Xeon).", "HSE06 single point, 4 runs (166 atoms): 653 to 1,732 s each on 16 vCPUs (AMD EPYC, Intel Xeon)."]}